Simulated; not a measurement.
{"formula": "Ca6MnN5", "space_group": "P6_3/mcm", "property": "dielectric response", "method": {"name": "r²SCAN finite displacements for the vibrations and the Born charges, by forces and Berry phases, and PBEsol+U (U = 3.9 eV on Mn) perturbation theory for the electronic permittivity, at 0 K, in its magnetic order and averaged over that order's domains", "program": "dft", "known_error": "In our tests on magnetic insulators, nearly all with a U, PBEsol's electronic permittivity on its own structures was typically 17% above the measured one (17 crystals, whose mean errors ran from 5 to 40%), and in CrN, where it stood in as it does here, both permittivities were about 35% above those of one measured film."}, "notes": ["The indices and the reflectance, at normal incidence, hold well below the gap and above the vibrations, and the polarisability is by Clausius and Mossotti's relation. A single permittivity is a mean over directions, and the single index and the reflectance follow from the mean electronic permittivity. The principal indices are listed lowest first, and the birefringence is their spread.", "Tensors have x along a and y in the plane of a and b, and a Born tensor is that of the atom at its site's listed position, with a row for each direction of the field. An element's sites are numbered in the structure's order.", "The listed frequencies are harmonic, at Γ and transverse, with each degenerate set given once. Stability away from Γ wasn't calculated.", "The remaining notes are on the crystal's structure and ground state.", "r²SCAN can choose the wrong magnetic order, or give one to a crystal that really has none."], "caution": "Some of these results are doubtful; see the notes after them.", "structure": {"cell": {"a": 6.193, "c": 12.26}, "sites": [["Ca", "12k", 0.396, 0, 0.1189], ["Mn", "2a", 0, 0, 0.25], ["N", "4d", "1/3", "2/3", 0], ["N", "6g", 0.7142, 0, 0.25]], "relaxed_in": "r²SCAN", "starting_structure": "a calculated one from the Materials Project"}, "values": {"static_permittivity": 14.1, "electronic_permittivity": 6.11, "ionic_permittivity": 7.97, "refractive_index": 2.47, "principal_refractive_indices": [2.465, 2.465, 2.484], "birefringence": 0.019, "reflectance_below_the_gap": 0.18, "electronic_polarisability_Å3_per_formula_unit": 30.6, "static_permittivity_tensor": [[14.3, 0, 0], [0, 14.3, 0], [0, 0, 13.6]], "electronic_permittivity_tensor": [[6.08, 0, 0], [0, 6.08, 0], [0, 0, 6.17]], "born_charges_e": [{"site": "Ca", "mean": 2.14, "tensor": [[2.26, 0, -0.17], [0, 2.01, 0], [-0.4, 0, 2.16]]}, {"site": "Mn", "mean": 0.05, "tensor": [[1.77, 0, 0], [0, 1.77, 0], [0, 0, -3.39]]}, {"site": "N1", "mean": -3.06, "tensor": [[-2.97, 0, 0], [0, -2.97, 0], [0, 0, -3.24]]}, {"site": "N2", "mean": -2.26, "tensor": [[-3.99, 0, 0], [0, -1.76, 0], [0, 0, -1.02]]}], "infrared_active_frequencies_cm-1": [115, 179, 217, 231, 246, 264, 351, 397, 479, 720], "permittivity_that_each_adds": [0.24, 2.13, 0.15, 1.22, 0.52, 0.72, 1.42, 0.59, 0.5, 0.5], "other_optical_frequencies_cm-1": [72, 98, 122, 150, 159, 165, 169, 186, 188, 191, 207, 215, 217, 221, 221, 233, 251, 260, 266, 280, 284, 305, 310, 336, 339, 346, 356, 370, 370, 371, 439, 457, 553, 720, 751, 754], "highest_polar_longitudinal_frequency_cm-1": 773}, "ground_state": {"method": "r²SCAN", "program": "dft", "energy_above_hull_meV_per_atom": 0, "magnetic_order": "antiferromagnetic"}, "notes_on_the_results": {"notes": ["Perturbation theory here doesn't take r²SCAN with spin, so the electronic permittivity is PBEsol+U's, on the same structure. HSE06 gave no electronic permittivity. One of its runs stopped before its end. So PBEsol stood in for HSE06, with a U of 3.9 eV on Mn. In our tests PBEsol+U's value was 8 to 34% above HSE06's in seven magnets, and 81% in one with a narrow gap, so it doesn't compare well with another crystal's in HSE06.", "Of the 7.97 that the ions add to the mean permittivity, 2.13 comes from the vibration at 179 cm⁻¹ (kinetic energy 41% Ca, 35% Mn and 23% N), 1.42 from that at 351 cm⁻¹ (86% N) and 1.22 from that at 231 cm⁻¹ (47% Mn, 43% Ca and 11% N). The lowest vibration that adds 0.1 or more is at 115 cm⁻¹ (76% Ca and 23% Mn), and adds 0.24. The polar vibrations' mean frequency, weighted by what each adds and taken over inverse squares, is 232 cm⁻¹.", "The lowest optical vibration's kinetic energy is 89% Ca and 11% N, and the highest one's 100% N.", "With so narrow a gap the electronic permittivity can be far off.", "The structure's symmetry forbids piezoelectricity.", "For comparison, the crystal was relaxed again and calculated wholly in PBEsol, with a U of 3.9 eV on Mn. Its volume there is 1.7% smaller. That gives a mean electronic permittivity of 6.10 and a static one of 14.5, with the lowest vibration at 68 cm⁻¹. That relaxation, and any run in PBEsol with phonons or Berry phases, count in this record's times, but not in its values.", "The remaining notes are on the crystal's structure and ground state.", "Without a U, the gap in r²SCAN of a compound with moments on an open d shell can be several times too narrow."]}, "run_times": {"this_property": ["r²SCAN finite-difference Γ-point phonons with their ground state (48 atoms, 45 k-points, spin-polarised): 1.8 h on 16 vCPUs (AMD EPYC).", "r²SCAN single point with Berry-phase polarisation, 24 runs (48 atoms, 72 k-points, spin-polarised): 5.5 to 30 min each on 16 vCPUs, summing to 5.6 h.", "HSE06 single point (48 atoms, 12 k-points, spin-polarised): 1.9 min on 16 vCPUs (AMD EPYC).", "HSE06 DFPT permittivity and Born charges with their ground state, unfinished (48 atoms, 12 k-points, spin-polarised): 10 h on 32 vCPUs (AMD EPYC).", "PBEsol+U single point (48 atoms, 12 k-points, spin-polarised): 37 s on 4 vCPUs (AMD EPYC).", "PBEsol+U single point, 2 runs (48 atoms, 54 k-points, spin-polarised): 28 to 30 s each on 16 vCPUs (AMD EPYC).", "PBEsol+U single point with band energies, 4 runs (48 atoms, 54 k-points, spin-polarised): from 30 s (bands at 4 k-points) to 89 s (bands at 48 k-points) on 16 vCPUs (AMD EPYC), summing to 4.1 min.", "PBEsol+U DFPT permittivity and Born charges with their ground state (48 atoms, 45 k-points, 96-point k-mesh for the field's response in a reduced basis, spin-polarised): 33 min on 32 vCPUs (Intel Xeon).", "PBEsol+U relaxation (48 atoms, 12 k-points, spin-polarised, 5 steps): 37 s on 16 vCPUs (Intel Xeon).", "PBEsol+U DFPT Γ-point phonons, permittivity and Born charges with their ground state (48 atoms, 45 k-points, spin-polarised): 2.1 h on 32 vCPUs (AMD EPYC).", "Together these used 524 vCPU-hours."]}}